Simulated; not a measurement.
{"formula": "Ca2Ag7Zn", "space_group": "P-4m2", "property": "Bader charges", "method": {"name": "r²SCAN, with Bader's analysis of the density", "program": "our DFT code", "known_error": "In our tests on over 100 crystals, our DFT code's and VASP's mean charges of an element differed by 0.01 e in the median, and by about 0.3 e at most, in perchlorates, where our DFT code's match a calculation with all the electrons."}, "notes": ["Sites are numbered by element in the order of the structure's list, and are given only where an element's atoms differ by 0.05 e or more.", "A Bader charge is not an oxidation state: in a salt it's usually smaller, and in an alloy it also counts how the atoms share the space.", "Our own script averages the atoms' charges, and gives any maximum of the density on a bond between two like atoms of a non-metal or metalloid to those atoms.", "Electrons between the atoms, as in an electride, count as an atom's unless the density has a maximum there."], "structure": {"cell": {"a": 4.061, "c": 12.898}, "sites": [["Ca", "2g", 0, 0.5, 0.2541], ["Ag", "1a", 0, 0, 0], ["Ag", "1b", 0.5, 0.5, 0], ["Ag", "1c", 0.5, 0.5, 0.5], ["Ag", "2g", 0, 0.5, 0.6417], ["Ag", "2g", 0, 0.5, 0.851], ["Zn", "1d", 0, 0, 0.5]], "relaxed_in": "r²SCAN", "starting_structure": "a calculated one from the Alexandria database"}, "values": {"mean_charges_e": {"Ca": 1.43, "Ag": -0.43, "Zn": 0.17}, "charges_of_unlike_sites_e": {"Ag1": -0.14, "Ag2": -0.14, "Ag3": -0.26, "Ag4": -0.67, "Ag5": -0.57}, "mean_basin_volumes_Å3": {"Ca": 15.0, "Ag": 23.6, "Zn": 17.4}}, "ground_state": {"method": "r²SCAN", "program": "our DFT code", "energy_above_hull_meV_per_atom": 93, "magnetic_order": "none"}, "run_times": {"this_property": ["Our DFT code, r²SCAN single point with Bader charges (10 atoms, 432 k-points): 55 s on 4 vCPUs (Intel Xeon)."]}}